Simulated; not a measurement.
{"formula": "La2RuAgZn", "space_group": "P2_1/m", "property": "electric field gradients and quadrupole couplings", "method": {"name": "r²SCAN", "program": "dft", "known_error": "In our tests on 74 crystals, 83 quadrupole couplings of various elements lay typically 10% from the measured ones, and within 25% four times in five, though small ones can be far off."}, "notes": ["The gradients are for atoms at rest. Vzz is the tensor's principal value of largest size. A coupling is the size of eQVzz/h, for the isotope's tabulated quadrupole moment Q (Stone, IAEA, INDC(NDS)-0833, 2021). A site's number counts its element's sites in the structure's order."], "caution": "Some of these results are doubtful; see the notes after them.", "values": {"sites": {"La1": {"Vzz_1e21_V_per_m2": 6.64, "asymmetry": 0.69, "Vzz_axis": "at 53° to its shortest bond (to Ru)", "isotope": "139La", "quadrupole_coupling_size_MHz": 33.1, "highest_NQR_line_MHz": 6.74}, "La2": {"Vzz_1e21_V_per_m2": -7.54, "asymmetry": 0.74, "Vzz_axis": "at 64° to its shortest bond (to Ru)", "isotope": "139La", "quadrupole_coupling_size_MHz": 37.5, "highest_NQR_line_MHz": 7.58}, "Ru": {"Vzz_1e21_V_per_m2": -15.4, "asymmetry": 0.19, "isotope": "101Ru", "quadrupole_coupling_size_MHz": 171, "highest_NQR_line_MHz": 51.0}, "Ag": {"Vzz_1e21_V_per_m2": 6.27, "asymmetry": 0.52}, "Zn": {"Vzz_1e21_V_per_m2": -5.86, "asymmetry": 0.11, "isotope": "67Zn", "quadrupole_coupling_size_MHz": 17.3, "highest_NQR_line_MHz": 5.17}}}, "structure": {"cell": {"a": 7.668, "b": 4.212, "c": 7.896, "beta": 107.74}, "sites": [["La", "2e", 0.1262, 0.25, 0.3475], ["La", "2e", 0.2719, 0.25, 0.9601], ["Ru", "2e", 0.8642, 0.25, 0.891], ["Ag", "2e", 0.6612, 0.25, 0.3413], ["Zn", "2e", 0.5512, 0.25, 0.6559]], "relaxed_in": "r²SCAN", "starting_structure": "a calculated one from the Alexandria database"}, "ground_state": {"method": "r²SCAN", "program": "dft", "energy_above_hull_meV_per_atom": 46, "magnetic_order": "none"}, "notes_on_the_results": {"notes": ["At Ru, Ag and Zn, a coarser mesh of k-points may change the gradient by up to a quarter, or by 0.04 × 10²¹ V/m² where it is small."]}, "run_times": {"this_property": ["r²SCAN single point with electric field gradients, 2 runs (10 atoms): 34 s (784 k-points) and 69 s (1,620 k-points) on 16 vCPUs (AMD EPYC)."]}}